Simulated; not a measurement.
{"formula": "CsTlNpF6", "space_group": "P312", "property": "band gap", "method": {"name": "HSE06, without phonons or spin–orbit coupling", "program": "dft", "known_error": "We have no test on such magnets, and in our tests on four magnetic dioxides of actinides HSE06 missed the measured gap by 0.3 eV on average."}, "notes": ["Spin–orbit coupling, which is left out, may narrow this gap.", "In our tests on 202 insulators with thallium, it took 0.15 eV off the gap in the median, and up to 1.0.", "HSE06 with spin–orbit coupling isn't set up here for magnets.", "The remaining notes are on the crystal's structure and ground state.", "A partly filled 5f shell has several states in r²SCAN, and a calculation can end in one that is up to 0.1 eV per atom above the lowest, with another gap and another ranking of the magnetic orders.", "The ground state's moments on neptunium are the spins alone, without the orbital moments that spin–orbit coupling brings. The real moments on neptunium, and their order, may be quite different, or they may vanish.", "r²SCAN puts the filled 5f levels of neptunium too high and the empty ones too low, so the real gap may be much wider than r²SCAN's, as it was by 1.5 to 2 eV in our tests of three dioxides.", "r²SCAN can choose the wrong magnetic order, or give one to a crystal that really has none."], "caution": "The crystal's structure or ground state is in some doubt; see the notes after the results.", "values": {"band_gap_eV": 4.12, "gap_type": "direct", "valence_top_at": "A", "conduction_bottom_at": "A", "least_direct_gap_eV": 4.12, "band_gap_with_spin_orbit_eV": null}, "structure": {"cell": {"a": 6.841, "c": 5.589}, "sites": [["Cs", "1a", 0, 0, 0], ["Tl", "1d", "1/3", "2/3", 0.5], ["Np", "1f", "2/3", "1/3", 0.5], ["F", "6l", 0.4032, 0.0636, 0.7116]], "relaxed_in": "r²SCAN", "starting_structure": "a calculated one from the Alexandria database"}, "ground_state": {"method": "r²SCAN", "program": "dft", "energy_above_hull_meV_per_atom": null, "band_gap_eV": 2.0, "magnetic_order": "ferromagnetic", "kind_of_order_is_decided_in_this_method": false}, "notes_on_the_results": {"notes": ["Both edges belong to the majority spin.", "HSE06 was started in more than one way, since it can stay in whichever state of an open shell it begins with.", "The run that is given began from a filling of the orbitals that a search in PBEsol+U had found, with a U on the d or f orbitals in its semilocal first stage alone.", "It ends 16 meV per atom below the state that HSE06 reaches from r²SCAN's moments alone, on the same structure.", "Spin–orbit coupling also splits a partly filled f shell, and may so change this gap markedly.", "The remaining notes are on the crystal's structure and ground state.", "The magnetic order is undecided, since the lowest states are too close to rank with confidence.", "The f electrons can settle in several states here, and a plain start needn't reach the lowest. So after a first relaxation and search of the magnetic orders, the DFT code searched for it, on coarse settings and with no symmetry imposed. The r²SCAN structure and order were then found again, starting from that search's orbitals. A lower state may still exist, as in a larger cell. The crystal isn't compared with competing phases, since their orbitals weren't searched in that way. The ground state wasn't run with spin–orbit coupling, since such a run can't be started from chosen orbitals here."]}, "run_times": {"this_property": ["HSE06 single point with band energies, 3 runs (9 atoms, 36 k-points, bands at 5 k-points, spin-polarised): 2.5 to 9.8 min each on 16 vCPUs (Intel Xeon), summing to 16 min.", "PBEsol+U single point (9 atoms, 12 k-points, spin-polarised): 13 s on 4 vCPUs (Intel Xeon).", "PBEsol+U single point (9 atoms, 12 k-points, spin-polarised): 45 s on 16 vCPUs (Intel Xeon).", "PBEsol+U search for the lowest filling of the orbitals (9 atoms, 12 k-points, spin-polarised, light settings): 56 s on 4 vCPUs (Intel Xeon).", "Together these used 4.6 vCPU-hours."]}}